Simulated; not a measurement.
{"formula": "BiNiV2O8", "space_group": "P-3m1", "property": "refractive index and optical absorption", "method": {"name": "r²SCAN+U by independent particles, moved to HSE06's gap, without excitons, local fields, phonons or spin–orbit coupling", "program": "dft", "known_error": "We have no test on magnets, and in our tests on 54 other crystals with direct gaps over 1.2 eV, it missed the refractive index measured below the gap by 3% on average."}, "notes": ["HSE06 can hold up moments and open a false gap in a compound that is really a metal, as many with one d electron or a mixed valence are.", "The onsets share the error of HSE06's gap. In our tests on 44 magnetic insulators of 3d metals, HSE06 missed the measured gap, mostly an edge of absorption, by 0.7 eV on average, and was usually too wide.", "The remaining notes are on the crystal's structure and ground state.", "In our tests on oxides of divalent Mn or Ni, the gap in r²SCAN with a U was mostly too narrow, by up to 1.8 eV.", "r²SCAN+U can choose the wrong magnetic order, or give one to a crystal that really has none."], "caution": "Some of these results are doubtful; see the notes after them.", "structure": {"cell": {"a": 5.649, "c": 5.991}, "sites": [["Bi", "1a", 0, 0, 0], ["Ni", "1b", 0, 0, 0.5], ["V", "2d", "1/3", "2/3", 0.203], ["O", "2d", "1/3", "2/3", 0.9351], ["O", "6i", 0.1596, 0.8404, 0.2797]], "relaxed_in": "r²SCAN+U (U = 2.4 eV on Ni and 1 eV on V)", "starting_structure": "a calculated one from the Alexandria database"}, "values": {"refractive_index_at_long_wavelengths": 2.3, "electronic_permittivity": 5.27, "refractive_index_at_589_nm": 2.63, "refractive_index_at_589_nm_by_polarisation": {"across c": 2.59, "along c": 2.71}, "birefringence_at_long_wavelengths": 0.148, "birefringence_at_589_nm": 0.123, "abbe_number": null, "onset_of_direct_absorption_at_1_per_μm_eV": 2.12, "onset_above_band_gap_eV": 1.18, "onset_of_direct_absorption_at_10_per_μm_eV": 2.44, "direct_absorption_at_589_nm_per_μm": 0.88, "efficiency_of_an_ideal_solar_cell_0.5_μm_thick_by_direct_absorption_percent": 7.5}, "ground_state": {"method": "r²SCAN+U", "program": "dft", "energy_above_hull_meV_per_atom": 142, "magnetic_order": "ferromagnetic"}, "notes_on_the_results": {"notes": ["Every transition is moved up by 0.90 eV, which makes the least direct gap 1.73 eV, as in HSE06. The band gap in HSE06 is 0.94 eV, and without a phonon or the flip of a spin nothing is absorbed between the two.", "The transition across r²SCAN+U's least direct gap, at Γ, is forbidden or nearly so: its Kane energy 2|p|²/m is under 0.01 eV. The first transition at that point whose mean Kane energy is 1 eV or more lies 2.50 eV higher.", "Direct absorption that is under 1 per μm, but can still matter in a thick piece, begins at the least direct gap of 1.73 eV.", "Some polarisation reaches 1 per μm at 2.08 eV, and at 2.26 eV all of them do, a spread of 0.18 eV. By axis, it is first reached at 2.08 eV across c and 2.26 eV along c.", "Up to 9 eV, the mean ε₂, smoothed by 0.1 eV, has peaks of 4.7 at 2.7 eV, 5.9 at 6.7 eV and 7.1 at 7.6 eV.", "Light of 589 nm lies above the direct gap, so the index there is the real part of a complex one, which we haven't tested and which can change fast with the wavelength. The mean index rises by 0.3160 from 656 to 486 nm, for an Abbe number of 5.2, which doesn't count, since the crystal absorbs at or near those wavelengths.", "Sunlight (AM1.5G) offers 51.5 mA/cm² above the band gap of 0.94 eV, of which a film 500 nm thick on a mirror, with no reflection at its front, absorbs 13.4 by direct transitions. With only the radiative loss of a perfect absorber with that gap, a film's efficiency would be 7.5%. That is as uncertain as the absorption near the edge.", "The shift exceeds the gap that it corrects, so the strength of the absorption near the edge is uncertain. Where that absorption is strong, the index is uncertain too, even at long wavelengths. In a magnet one shift for all transitions is crude, and those within an ion's own shell, which colour many such crystals, are missing. If p, d or f levels of Bi form a band edge, spin–orbit coupling mixes them, which can brighten a weak or forbidden transition, though not one that parity forbids, and can shrink the spread between polarisations."]}, "run_times": {"this_property": ["HSE06 single point with band energies, 2 runs (12 atoms, 4×4×4 k-mesh, bands at 2 k-points, spin-polarised): 35 to 43 s each on 16 vCPUs (AMD EPYC).", "PBEsol+U single point, 2 runs (12 atoms, 18 k-points, spin-polarised): 6 to 7 s each on 4 vCPUs (AMD EPYC).", "PBEsol+U search for the lowest filling of the orbitals (12 atoms, 18 k-points, spin-polarised, light settings): 10 s on 4 vCPUs (AMD EPYC).", "r²SCAN+U single point with independent-particle optics (12 atoms, 336 k-points, 107 bands, k·p interpolation between the k-points, spin-polarised): 1.7 min on 4 vCPUs (AMD EPYC).", "r²SCAN+U single point with independent-particle optics (12 atoms, 336 k-points, 1 k-point for the optics, 31 empty bands, spin-polarised): 69 s on 4 vCPUs (AMD EPYC).", "Together these used 34 vCPU-minutes."]}}